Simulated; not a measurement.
{"formula": "KCu3S2", "space_group": "C2/m", "property": "relaxed structure and ground state", "method": {"name": "SCAN", "program": "VASP 6.6.1", "in_general": "The crystal is relaxed with density functional theory in VASP, a plane-wave PAW code, using SCAN, a meta-GGA functional, with spin. DFT starts from a learned potential's guess (PET-MAD or PET-OMat) where that lies near the starting structure, and from the starting structure too where the guess goes far. A few collinear magnetic orders are tried wherever a moment survives, and the relaxation keeps the starting symmetry unless such an order lowers it. All this is at 0 K, for perfectly ordered crystals, without zero-point energy, spin–orbit coupling, a Hubbard U or long-range dispersion forces. VASP gives the energies, forces and stresses, and our own optimiser moves the atoms and the cell, with the stress corrected for the finite cutoff."}, "structure": {"cell": {"a": 14.441, "b": 3.849, "c": 8.211, "beta": 112.96}, "sites": [["K", "4i", 0.1339, 0, 0.0437], ["Cu", "4i", 0.065, 0, 0.4126], ["Cu", "4i", 0.3101, 0, 0.578], ["Cu", "4i", 0.4067, 0, 0.3628], ["S", "4i", 0.1939, 0, 0.6914], ["S", "4i", 0.4773, 0, 0.7594]], "relaxed_in": "SCAN", "starting_structure": "a measured one from the Crystallography Open Database", "before_relaxation": {"space_group": "C2/m", "cell": {"a": 14.773, "b": 3.946, "c": 8.182, "beta": 113.5}, "sites": [["K", "4i", 0.1346, 0, 0.0433], ["Cu", "4i", 0.0606, 0, 0.4021], ["Cu", "4i", 0.3116, 0, 0.5735], ["Cu", "4i", 0.4036, 0, 0.3564], ["S", "4i", 0.1953, 0, 0.6847], ["S", "4i", 0.4796, 0, 0.7605]]}}, "values": {"volume_Å3_per_atom": 17.51, "density_g_per_cm3": 4.65, "formation_energy_eV_per_atom": -0.572, "band_gap_eV": 0.76, "least_direct_gap_eV": 0.83, "magnetic_order": "none"}, "measured": ["Measured at an unlisted temperature: a = 14.773 Å, b = 3.946 Å, c = 8.182 Å and β = 113.50° (Zeitschrift für Naturforschung B 32, 11, 1977; COD 7221193). The relaxed volume is 3.9% smaller. In the measured cell, the relaxed fractional coordinates put every atom within 0.09 Å of its measured place."], "notes_on_the_results": {"notes": ["Relaxed KCu₃S₂: space group C2/m, 12 atoms in the primitive cell, 17.51 Å³ per atom, 4.65 g/cm³", "Neighbours: K has 7 S at 3.19 to 3.33 Å. Cu1 has 3 S at 2.32 Å and 7 Cu at 2.58 to 2.89 Å. Cu2 has 2 S at 2.21 and 2.29 Å (120° apart) and 5 Cu (2 at 2.57, 2 at 2.62 and 1 at 2.64 Å) [2 more S at 2.92 Å]. Cu3 has 3 S (1 at 2.26 and 2 at 2.35 Å) and 6 Cu at 2.58 to 2.89 Å [1 more S at 3.01 Å]. S1 has 4 Cu (1 at 2.21, 1 at 2.32 and 2 at 2.35 Å) and 3 K (2 at 3.22 and 1 at 3.33 Å). S2 has 4 Cu (1 at 2.26, 1 at 2.29 and 2 at 2.32 Å) and 4 K (2 at 3.19 and 2 at 3.30 Å) [SCu₄K₄ square antiprism]. The shortest K–Cu distance is 3.47 Å and K–K 3.65 Å.", "Formation energy: −0.572 eV per atom, from bcc K (space group Im-3m), fcc Cu (space group Fm-3m) and orthorhombic S₈ (space group Fddd).", "Magnetism: no moments survive from a start with parallel spins.", "Band gap (SCAN): 0.76 eV, indirect, from the zone-boundary point k = (1, 0, −0.5) to Γ. The least direct gap is 0.83 eV, at Γ. Here k is in the reciprocal axes of the conventional cell."]}, "run_times": {"this_calculation": ["VASP, SCAN single point (12 atoms, 24 k-points, spin-polarised, light settings): 8.8 min on 4 vCPUs (AMD EPYC).", "VASP, SCAN single point, 2 runs (12 atoms): 2.6 min (108 k-points) and 5.2 min (128 k-points) on 16 vCPUs.", "The learned potential PET-OMat, finite-difference Hessian to precondition DFT's relaxation (12 atoms): 10 s on 4 vCPUs (Intel Xeon).", "VASP, SCAN relaxation (12 atoms, 48 k-points, 5 steps): 8.6 min on 16 vCPUs (AMD EPYC).", "VASP, SCAN single point with band energies (12 atoms, 108 k-points, bands at 203 k-points): 14 min on 16 vCPUs (AMD EPYC).", "Together these used 8.6 vCPU-hours."]}}